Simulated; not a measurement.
{"formula": "FeAuF6", "space_group": "R-3", "property": "Bader charges", "method": {"name": "r²SCAN+U (U = 2.5 eV on Fe), with Bader's analysis of the density", "program": "our DFT code", "known_error": "In our tests on over 100 crystals, our DFT code's and VASP's mean charges of an element differed by 0.01 e in the median, and by about 0.3 e at most, in perchlorates, where our DFT code's match a calculation with all the electrons."}, "notes": ["A Bader charge is not an oxidation state: in a salt it's usually smaller, and in an alloy it also counts how the atoms share the space.", "Our own script averages the atoms' charges, and gives any maximum of the density on a bond between two like atoms of a non-metal or metalloid to those atoms.", "The values leave out spin–orbit coupling.", "The remaining notes are on the crystal's structure and ground state.", "r²SCAN+U can choose the wrong magnetic order, or give one to a crystal that really has none."], "caution": "The crystal's structure or ground state is in some doubt; see the notes after the results.", "structure": {"cell": {"a": 5.136, "c": 14.135}, "sites": [["Fe", "3a", 0, 0, 0], ["Au", "3b", 0, 0, 0.5], ["F", "18f", 0.0168, 0.3735, 0.7457]], "relaxed_in": "r²SCAN+U (U = 2.5 eV on Fe)", "starting_structure": "a calculated one, made by putting other elements into a structure from the Materials Project or the Crystallography Open Database and relaxing it with the learned potential PET-OMat"}, "values": {"mean_charges_e": {"Fe": 2.15, "Au": 1.69, "F": -0.64}, "mean_basin_volumes_Å3": {"Fe": 7.1, "Au": 14.9, "F": 14.3}}, "ground_state": {"method": "r²SCAN+U", "program": "our DFT code", "energy_above_hull_meV_per_atom": 88, "magnetic_order": "ferrimagnetic"}, "notes_on_the_results": {"notes": ["The remaining notes are on the crystal's structure and ground state.", "The crystal has moments on Au, which has no U, and in our tests on such compounds the gap in r²SCAN+U was typically a third of HSE06's."]}, "run_times": {"this_property": ["Our DFT code, r²SCAN+U single point with Bader charges (8 atoms, 432 k-points, spin-polarised): 45 s on 4 vCPUs (AMD EPYC)."]}}